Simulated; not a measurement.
{"formula": "Y4C7", "space_group": "P2_1/c", "property": "point defect", "of": {"defect": "Si on C's site", "site": ["C", "4e", 0.2084, 0.1169, 0.95]}, "method": {"name": "r²SCAN supercell at one k-point, searched from several starting structures in PBEsol, corrected for its size, and set against HSE06's band edges", "program": "VASP 6.6.1, with our DFT code for the band edges and the permittivity, and pydefect 0.10.1 for the correction"}, "notes": ["An electron that might trap itself beside it wasn't sought. Only the nearest neighbours are listed, so longer bonds may be left out.", "The remaining notes are on the crystal's structure and ground state.", "In an intermetallic compound, boride, carbide or silicide of a transition metal, the gap in r²SCAN can be too wide as well as too narrow."], "caution": "Some of these results are doubtful; see the notes after them.", "structure": {"cell": {"a": 3.708, "b": 12.607, "c": 13.778, "beta": 98.74}, "sites": [["Y", "4e", 0.1247, 0.0392, 0.3817], ["Y", "4e", 0.1326, 0.1959, 0.7896], ["Y", "4e", 0.2642, 0.7373, 0.4924], ["Y", "4e", 0.3008, 0.015, 0.1077], ["C", "4e", 0.1674, 0.6405, 0.3243], ["C", "4e", 0.2084, 0.1169, 0.95], ["C", "4e", 0.2456, 0.1101, 0.5484], ["C", "4e", 0.3033, 0.6515, 0.243], ["C", "4e", 0.3749, 0.671, 0.1521], ["C", "4e", 0.4099, 0.5837, 0.7714], ["C", "4e", 0.4147, 0.1043, 0.6396]], "relaxed_in": "r²SCAN", "starting_structure": "a calculated one from the Materials Project"}, "values": {"stable_charges": null, "transition_levels": null, "formation_energy_with_fermi_level_at_valence_band_top_eV": null, "formation_energy_with_fermi_level_in_mid_gap_eV": null}, "ground_state": {"method": "r²SCAN", "program": "our DFT code", "energy_above_hull_meV_per_atom": 0, "magnetic_order": "none"}, "notes_on_the_results": {"notes": ["Charges from +4 to −2 were calculated, in a supercell of 132 atoms whose images lie 11.1 Å apart. There, at one mean-value k-point, away from Γ, VASP relaxed 25 defect structures with PBEsol, and then, with r²SCAN, the best at each charge that the defect held. A relaxation stops, often at its first step in the second functional, once it is predicted to gain under 4 meV more in the first or 8 meV in the second, and that gain is counted. One that runs out of steps may have up to 50 meV left. The size correction (after Kumagai and Oba) uses a static permittivity of 27 to 36 by axis. Of three sites it is on the one that is lowest at a charge of 0, by 1.16 and 1.73 eV in PBEsol. Its other charges were started only there, and on another site its levels may differ. Of the seven sites that C has, only three were calculated.", "The band edges are HSE06's, by our DFT code, 1.2 eV apart. Aligned by the mean electrostatic potential, HSE06's valence-band top lies 0.28 eV below r²SCAN's, and its conduction-band bottom 0.06 eV above r²SCAN's, whose gap is 0.85 eV with the supercell's settings. Unless it is said below, a deep level stays put while those edges move, so its depth changes by that edge's shift.", "The defect's levels aren't settled, since the search for a trapped hole found only one that has at most a quarter of its orbital on any one atom, and whose depth this method can't give.", "What follows is what came out all the same, and none of it is settled. As the Fermi level rises through the gap, the defect's charge goes from +4 to 0. (+4/0) isn't settled: at a charge of +3, its electron might trap itself in so polar a crystal, and no distortion that would trap it was calculated. The charge of 0 may not be stable at all, since the state at a charge of +1 may lie lower.", "At a charge of 0, it has 6 Y at 2.69 to 2.79 Å, where C had 6 Y at 2.40 to 2.67 Å. At a charge of +4, it has 2 C at 1.95 to 2.01 Å and 2 Y at 2.57 to 2.79 Å, where C had 6 Y at 2.40 to 2.67 Å (of which 4 Y are now 2.77 to 4.06 Å away), and lies 1.6 Å off the site, and one Y atom has moved 1.1 Å away from the defect's site.", "Formation energy, not settled: 1.39 eV with the Fermi level in mid-gap (0.86 eV at the valence-band top and 1.39 eV at the conduction-band bottom), under the conditions of growth that favour the defect most, with chemical potentials, counted from the elements at 0 K, of −0.59 eV for Si and −0.01 eV for C, in equilibrium with solid SiC from the Materials Project and solid Y₃Si₂C₂ from our own calculations.", "These further numbers aren't settled. States at a charge of +3 and +1 aren't counted, since a carrier might trap itself more deeply. If they are counted, then by r²SCAN's own states, at +4, +3, +2, +1 and 0, (+2/+1) lies 0.18 eV inside the valence band, (+4/+1) lies 0.05 eV above the valence-band top, (+1/0) lies 0.37 eV above the valence-band top and the metastable (+4/+3) lies 0.56 eV below the conduction-band bottom. A carrier in a wide orbital is counted from its band edge there, and moves with it from r²SCAN to HSE06. The energy of a hole in a wide orbital depends on the cell. At its one k-point, the perfect crystal's highest filled level lies 0.18 eV below the valence-band top. At a charge of +1 the search for a trapped hole found one that is bound by 0.24 eV, but only 16% of it lies on its leading atom. The distortion that traps the hole costs 0.18 eV, so that its light would peak at 0.76 eV."], "on_the_method": {"known_error": "This sort of defect wasn't checked systematically, but donors' levels deeper than 0.1 eV were 0.4 eV from measured ones on average, and anion vacancies' 0.6 eV; formation energies were 0.5 eV off for Schottky and Frenkel pairs, nearly all in halides, and a like calculation of neutral oxygen vacancies was 0.8 eV off."}}, "run_times": {"this_property": ["Our DFT code, r²SCAN single point (44 atoms, 16 k-points): 45 s on 4 vCPUs (Intel Xeon Platinum 8259CL).", "Our DFT code, HSE06 single point with band energies (44 atoms, 28 k-points, bands at 6 k-points): 8.2 min on 32 vCPUs (AMD EPYC).", "Our DFT code, r²SCAN single point with band energies (44 atoms, 32 k-points, bands at 4 k-points): 17 s on 16 vCPUs (AMD EPYC).", "Our DFT code, r²SCAN DFPT Γ-point phonons, permittivity and Born charges with their ground state (44 atoms, 40 k-points, further k-points of its own for the field's response): 7.5 min on 16 vCPUs (AMD EPYC).", "pydefect, finite-size charge corrections, 36 runs: 2 to 13 s each on 4 vCPUs, summing to 2.1 min.", "Its runs, timed or not, include those on the perfect crystal, and any on an element, but not those behind its hull of competing phases."]}}